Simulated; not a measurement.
{"material": "amorphous Zn₇₈Ga₂₂ oxide", "family": "amorphous oxide semiconductors", "design": {"base": "Zn", "second": "Ga", "second_percent": 22, "third": null, "third_percent": 0, "fourth": null, "fourth_percent": 0}, "nominal_atomic_percent": {"Ga": 10.43, "O": 52.61, "Zn": 36.97}, "method": "One cell of this glass, which learned potentials quenched from the melt and DFT then relaxed. One cell's values scatter about the glass's. Springs kept the hot anions from pairing. So fast a quench leaves more disorder than a real glass has, and the composition may really crystallise or unmix. VASP then calculated the cells in r²SCAN+rVV10 at one k-point, without spin. A cell counts as relaxed if no force is over 0.15 eV/Å. A learned potential proposes how the ions follow a strain or a field, and directions in which it slides are pinned. That can leave one cell's modulus a fifth too high. The moduli are Voigt's averages, an upper bound. Neighbours are counted within 1.32 times the cation's usual distance to its three nearest anions, and their means are over the cations. The mean bond length averages each kind of bond's median. The formation energy is from the elements' crystals and molecules, whose runs had their own cutoff and k-meshes, with no correction. The electrons' responses are plain r²SCAN's. The spectrum is of independent electrons on a finer mesh, with the empty bands raised by HSE06's shift. Tauc's line is fitted where α is 30,000 to 200,000 per cm, and no gap is given where it ends well below the cells' lowest transitions. The index is at 633 nm, from ε∞ in a finite field, with that spectrum's dispersion.", "check_against_measurements": {"summary": "Against measurements on dense films and bulk glasses of oxides and oxynitrides, this method's mean error, and its root-mean-square error in a change, were: density 1% low and 5% (45 cases); Young's modulus 18% low and 21% (29 cases); index 1% high and 3% (34 cases); dielectric constant κ 3% low and 37% (76 cases); Tauc gap 13% low and 23% (31 cases, and 1 with no value). Over amorphous materials of all sorts, they were 1% high and 2% for 50 bond lengths, and 1% high and 13% for 53 coordination numbers. No formation energy or thermal conductivity was compared.", "properties": {"density": {"bar": "met", "least_change_taken_as_resolved": "12%"}, "Young's modulus": {"bar": "missed, with an error in a change of 21% (23% among films), against a bar of 11% and 64% for predicting no change", "least_change_taken_as_resolved": "26%"}, "refractive index": {"bar": "missed, with an error in a change of 4.1% among films, against a bar of 3.5% and 19% for predicting no change", "least_change_taken_as_resolved": "7%"}, "dielectric constant κ": {"bar": "missed, with an error in a change of 37% (45% among films), against a bar of 15% and 90% for predicting no change", "least_change_taken_as_resolved": "57%"}, "mean bond length": {"bar": "missed, with an error in a change of 2.7% among films, against a bar of 2% and 22% for predicting no change", "least_change_taken_as_resolved": "4%"}, "mean coordination number": {"bar": "missed, with an error in a change of 13% (15% among films), against a bar of 10% and 69% for predicting no change", "least_change_taken_as_resolved": "17%"}}}, "atoms_in_the_cell": {"Ga": 10, "O": 50, "Zn": 35}, "density_g_per_cm3": 5.416, "youngs_modulus_gpa": 87.332, "mean_coordination": 4.133, "mean_bond_length_angstrom": 1.959, "formation_energy_ev_per_atom": -1.66, "bulk_modulus_gpa": 87.129, "shear_modulus_gpa": 32.759, "failures": [], "structure_from_the_learned_potential": {"cubic_cell_side_angstrom": 10.564, "positions_angstrom": {"Ga": [[8.342, 9.808, 10.208], [1.207, 8.395, 3.715], [0.563, 5.496, 1.875], [8.55, 3.96, 6.117], [5.844, 4.928, 9.577], [8.649, 3.836, 3.227], [2.815, 5.664, 10.442], [3.645, 3.659, 4.287], [0.669, 2.215, 9.538], [10.319, 1.524, 6.663]], "O": [[5.146, 6.95, 5.203], [5.115, 9.092, 6.931], [9.913, 5.192, 5.874], [4.028, 6.847, 0.663], [5.105, 9.57, 10.079], [5.085, 4.467, 3.313], [7.638, 0.332, 8.883], [7.521, 10.559, 1.175], [2.219, 8.066, 5.171], [6.369, 5.081, 0.749], [0.596, 0.941, 8.171], [7.911, 8.066, 9.924], [4.743, 2.214, 0.897], [1.762, 10.062, 3.08], [3.947, 4.485, 9.45], [2.337, 9.102, 8.03], [2.988, 2.239, 3.294], [3.027, 6.192, 7.186], [2.248, 9.417, 0.338], [10.2, 9.643, 10.537], [6.918, 4.794, 6.319], [1.402, 6.605, 9.753], [7.922, 7.637, 6.116], [10.424, 4.269, 3.05], [9.328, 0.158, 5.883], [3.101, 0.415, 5.319], [7.257, 9.903, 4.263], [10.112, 0.794, 2.684], [4.029, 3.422, 6.163], [8.278, 2.797, 4.728], [0.755, 2.359, 5.395], [10.003, 8.362, 4.349], [9.154, 2.814, 7.422], [1.271, 7.207, 2.294], [6.313, 3.276, 8.873], [4.78, 9.939, 2.32], [2.044, 4.594, 1.167], [9.537, 2.319, 10.259], [8.719, 5.438, 8.648], [5.906, 6.532, 8.681], [1.284, 3.692, 8.511], [7.953, 5.588, 3.533], [6.093, 1.374, 6.511], [10.311, 8.045, 7.967], [4.104, 1.069, 8.447], [7.754, 2.916, 1.988], [9.711, 6.228, 0.885], [6.451, 7.546, 1.821], [1.776, 1.629, 0.293], [2.394, 4.97, 4.377]], "Zn": [[5.121, 6.074, 2.048], [9.094, 6.672, 4.774], [0.96, 0.104, 1.283], [0.709, 4.212, 4.844], [8.905, 1.53, 1.361], [9.428, 8.857, 6.47], [7.545, 6.425, 7.535], [3.121, 9.367, 6.302], [0.553, 9.689, 8.755], [3.806, 8.721, 1.166], [3.224, 6.476, 5.155], [5.919, 3.25, 6.915], [6.269, 5.533, 4.587], [6.663, 9.293, 2.549], [9.232, 10.111, 3.844], [0.884, 8.014, 0.514], [5.966, 3.404, 1.781], [4.488, 2.509, 9.574], [9.478, 6.959, 9.569], [10.263, 4.586, 8.186], [3.277, 10.119, 9.376], [5.905, 10.494, 8.102], [1.591, 7.283, 7.893], [6.319, 8.604, 5.448], [1.198, 1.22, 3.946], [3.64, 0.23, 3.524], [7.518, 1.026, 5.32], [2.773, 2.779, 1.438], [8.052, 2.244, 9.019], [4.693, 7.213, 7.313], [4.041, 1.431, 6.536], [2.903, 4.304, 7.608], [5.594, 0.451, 0.782], [6.028, 7.849, 10.289], [7.929, 6.311, 1.52]]}}, "structure_relaxed_by_dft": {"cubic_cell_side_angstrom": 10.509, "positions_angstrom": {"Ga": [[8.282, 9.715, 10.147], [1.194, 8.356, 3.708], [0.618, 5.453, 1.904], [8.518, 4.003, 6.14], [5.876, 4.9, 9.501], [8.609, 3.801, 3.222], [2.808, 5.631, 10.328], [3.622, 3.649, 4.252], [0.711, 2.174, 9.497], [10.286, 1.529, 6.639]], "O": [[5.096, 6.961, 5.098], [5.055, 9.057, 6.883], [9.875, 5.233, 5.856], [4.031, 6.82, 0.62], [5.1, 9.54, 9.982], [5.066, 4.454, 3.289], [7.632, 0.292, 8.794], [7.482, 10.5, 1.162], [2.109, 8.002, 5.23], [6.377, 5.06, 0.74], [0.62, 0.902, 8.134], [7.838, 7.966, 9.892], [4.719, 2.196, 0.888], [1.777, 9.998, 3.061], [3.966, 4.463, 9.372], [2.326, 9.014, 8.015], [2.986, 2.209, 3.273], [3.005, 6.134, 7.115], [2.209, 9.321, 0.335], [10.131, 9.56, 0.003], [6.861, 4.812, 6.31], [1.364, 6.548, 9.65], [7.853, 7.632, 6.056], [10.391, 4.201, 3.028], [9.295, 0.179, 5.835], [3.021, 0.418, 5.282], [7.207, 9.901, 4.234], [10.087, 0.83, 2.682], [4.004, 3.402, 6.117], [8.243, 2.813, 4.756], [0.801, 2.383, 5.402], [9.918, 8.335, 4.269], [9.137, 2.824, 7.416], [1.366, 7.148, 2.308], [6.304, 3.224, 8.825], [4.754, 9.865, 2.312], [2.074, 4.562, 1.139], [9.517, 2.34, 10.205], [8.619, 5.384, 8.627], [5.854, 6.515, 8.614], [1.31, 3.677, 8.512], [7.919, 5.561, 3.494], [6.035, 1.358, 6.478], [10.222, 7.989, 7.907], [4.03, 1.069, 8.405], [7.7, 2.844, 2.016], [9.726, 6.255, 0.911], [6.411, 7.499, 1.839], [1.817, 1.565, 0.295], [2.368, 4.968, 4.282]], "Zn": [[5.092, 6.035, 2.041], [9.037, 6.664, 4.725], [0.955, 0.084, 1.291], [0.709, 4.226, 4.85], [8.875, 1.512, 1.331], [9.357, 8.84, 6.424], [7.51, 6.471, 7.514], [3.058, 9.333, 6.285], [0.561, 9.599, 8.738], [3.718, 8.644, 1.239], [3.201, 6.46, 5.084], [5.891, 3.237, 6.867], [6.247, 5.533, 4.567], [6.645, 9.241, 2.537], [9.178, 10.095, 3.81], [0.838, 7.917, 0.53], [5.939, 3.385, 1.764], [4.457, 2.505, 9.512], [9.444, 6.911, 9.509], [10.201, 4.536, 8.281], [3.252, 10.05, 9.35], [5.85, 10.43, 8.084], [1.548, 7.222, 7.767], [6.25, 8.609, 5.392], [1.21, 1.235, 3.942], [3.641, 0.234, 3.512], [7.473, 1.054, 5.293], [2.779, 2.761, 1.424], [8.019, 2.202, 8.972], [4.64, 7.186, 7.258], [3.993, 1.409, 6.5], [2.895, 4.259, 7.549], [5.551, 0.439, 0.772], [5.928, 7.784, 10.25], [7.908, 6.294, 1.491]]}}, "run_times": ["melt and quench on the learned potential PET-MAD-S 1.6, 6 runs (95 to 99 atoms): 1,985 to 2,917 s each on 16 vCPUs (AMD EPYC, Intel Xeon).", "r²SCAN+rVV10 relaxation in VASP, 6 runs (95 to 99 atoms): 597 to 2,981 s each on 16 vCPUs (AMD EPYC, Intel Xeon).", "r²SCAN response to a field in VASP, 4 runs (97 to 99 atoms): 1,325 to 2,917 s each on 16 vCPUs (AMD EPYC, Intel Xeon).", "r²SCAN+rVV10 force constants in VASP, 4 runs (97 to 99 atoms): 1,264 to 1,907 s each on 16 vCPUs (AMD EPYC, Intel Xeon).", "r²SCAN+rVV10 elastic constants in VASP, 6 runs (95 to 99 atoms): 1,666 to 2,475 s each on 16 vCPUs (AMD EPYC, Intel Xeon).", "HSE06 levels in VASP, 4 runs (97 to 99 atoms): 211 to 369 s each on 16 vCPUs (AMD EPYC, Intel Xeon).", "r²SCAN optical spectrum in VASP, 4 runs (97 to 99 atoms): 1,116 to 1,763 s each on 16 vCPUs (AMD EPYC, Intel Xeon).", "r²SCAN response to a field in VASP (again, by damped steps, as the Born charges had missed their sum rule) (97 atoms): 4,118 s on 16 vCPUs (AMD EPYC)."]}